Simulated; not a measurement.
{"formula": "Ti4ZnSbN2", "space_group": "P-6m2", "property": "Bader charges", "method": {"name": "r²SCAN, with Bader's analysis of the density", "program": "our DFT code", "known_error": "In our tests on over 100 crystals, our DFT code's and VASP's mean charges of an element differed by 0.01 e in the median, and by about 0.3 e at most, in perchlorates, where our DFT code's match a calculation with all the electrons."}, "notes": ["A Bader charge is not an oxidation state: in a salt it's usually smaller, and in an alloy it also counts how the atoms share the space.", "Our own script averages the atoms' charges, and gives any maximum of the density on a bond between two like atoms of a non-metal or metalloid to those atoms.", "Electrons between the atoms, as in an electride, count as an atom's unless the density has a maximum there.", "The values leave out spin–orbit coupling."], "values": {"mean_charges_e": {"Ti": 1.45, "Zn": -0.95, "Sb": -0.97, "N": -1.95}, "mean_basin_volumes_Å3": {"Ti": 10.0, "Zn": 21.9, "Sb": 24.3, "N": 12.0}}, "structure": {"cell": {"a": 3.12, "c": 13.065}, "sites": [["Ti", "2g", 0, 0, 0.332], ["Ti", "2h", "1/3", "2/3", 0.1666], ["Zn", "1a", 0, 0, 0], ["Sb", "1d", "1/3", "2/3", 0.5], ["N", "2i", "2/3", "1/3", 0.2472]], "relaxed_in": "r²SCAN", "starting_structure": "a calculated one from the Open Quantum Materials Database"}, "ground_state": {"method": "r²SCAN", "program": "our DFT code", "energy_above_hull_meV_per_atom": 135, "magnetic_order": "none"}, "run_times": {"this_property": ["Our DFT code, r²SCAN single point with Bader charges (8 atoms, 1,024 k-points): 43 s on 4 vCPUs (Intel Xeon)."]}}